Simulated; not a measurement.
{"material": "amorphous SiO₂/largely crystalline HfO₂ with an oxide layer of 75% Rb and 25% Y", "family": "dipole layers between amorphous silica and largely crystalline hafnia", "design": {"dopant": "Rb", "codopant": "Y", "share": 25}, "added_cations_1e14_per_cm2": {"Rb": 5.44, "Y": 1.81}, "method": "Learned potentials made this structure. NEP89 quenched the two films, and PET-MAD relaxed them, and then, with every mass set to 25 u, melted the middle of the stack at 5000 K, held it at 3200 K for 4.5 ps, cooled it to 1400 K in 9 ps and then to 100 K, and relaxed it. r²SCAN at 500 eV (PAW, Γ point, dipole correction) then relaxed it for up to 12 steps, towards 0.12 eV/Å. Atoms tagged 0 stayed where the potentials put them, and those tagged 2 moved as one body. The undoped stacks' and crystalline oxides' values were calculated beforehand in the DFT code, with the same PAW files. A threshold shift is the vacuum step of a blank, which is the same stack with a layer of HfO₂, less this stack's.", "check_against_measurements": "This method missed its check: for six elements, differences between mean shifts were 0.32 V off, where 0.25 was allowed and predicting no change gives 0.44. That supports a large change's direction, and not its size. The other quantities are unchecked. No measured shift was compared for Rb. Measured with Y alone, in other stacks: −0.14 V for 0.1 nm of its oxide, and −0.22 V for 0.7 nm (Zheng et al., IEEE Transactions on Electron Devices, 2022).", "limits": "There is no silicon channel, gate metal or fixed charge, and the layer was put at the interface by hand. The potentials have no explicit long-range electrostatics. PET-MAD's energies favour large dipoles more than r²SCAN's do, so it probably exaggerates differences between layers. The slab's free faces can set its gap. The melt's height is fixed by an assumed volume for each oxide, which the added thickness mostly repeats.", "note": "This is one small glass. Its step scatters from glass to glass by 0.6 to 1.2 V, depending on the layer, so only the mean of many is a prediction. A state's shares are as the DFT code divides it among the atoms, and another division would give other shares.", "zero_of_the_shifts": "The blank only adds HfO₂ to HfO₂, which should shift nothing, yet its vacuum step lies 0.26 ± 0.05 V from that of the stack with no layer, for an unknown cause. So the zero of these shifts is unsure by about that much, and those from the blank were mostly more negative than the measured ones.", "threshold_shift_of_all_cells_V": {"mean": -1.668, "standard_error": 0.107, "cells": 122, "mean_from_the_stack_with_no_layer": -1.406}, "r2SCAN": {"vacuum_step_hafnia_less_silica_eV": 1.62, "slab_gap_eV": 2.093, "highest_filled_state_shares": {"O": 0.94, "Si": 0.0, "Hf": 0.06, "Rb": 0.0, "Y": 0.0}, "lowest_empty_state_shares": {"O": 0.68, "Si": 0.26, "Hf": 0.0, "Rb": 0.05, "Y": 0.0}, "threshold_shift_V": -3.238, "largest_force_left_eV_per_angstrom": 0.091, "dopants": {"Rb": {"effective_coordination_number": 4.48, "oxygen_bond_angstrom": 2.811, "share_of_its_oxygens_on_Si": 0.61, "share_of_its_oxygens_on_Hf": 0.45}, "Y": {"effective_coordination_number": 5.35, "oxygen_bond_angstrom": 2.258, "share_of_its_oxygens_on_Si": 0.33, "share_of_its_oxygens_on_Hf": 0.75}}, "Si_O_Si_bridges": 45, "oxygens_on_one_Si": 6, "O_O_bonds": 0}, "structure_from_the_learned_potentials": {"cell_angstrom": [10.5, 10.5, 29.0], "elements": "O O O O Si O Si O O O O O Si O O Si Si Si O Si Si O O O Si O Si O O Si O O O Si O O O O O Si Si O O Si O O O O O Si Si O O O O O O Si Si O Si O O O Si Si O O Si O O Si O O Hf Hf O O O O O O O O O Hf Hf O Hf O Hf Hf Hf Hf O O Hf O Hf O O O O O O O O Hf Hf O Hf Hf Hf O O O Hf O O O O O O Hf O Hf O O O O O O Hf Hf O O O Hf O O O O Hf Hf Rb Rb Rb Rb O Rb O O O Y Rb Y O O", "tags": "10110000110111101011100100001110110111110001000101110100000011100101001011211212112221121211122221221211121222221122222121121111121221211112221211111111111111", "positions_angstrom": [[3.453, 5.417, 12.777], [8.443, 6.073, 7.608], [2.782, 4.842, 10.158], [5.621, 3.453, 10.975], [9.724, 2.888, 8.089], [2.887, 0.908, 7.794], [4.263, 3.494, 6.761], [10.034, 6.24, 5.598], [0.879, 9.317, 9.817], [1.645, 0.048, 11.96], [4.219, 4.968, 6.095], [9.72, 6.614, 10.053], [3.507, 1.836, 9.036], [5.345, 5.644, 9.582], [1.059, 6.102, 11.891], [7.697, 0.242, 5.619], [2.58, 1.513, 11.896], [8.454, 5.959, 5.975], [7.068, 1.419, 11.317], [2.582, 5.816, 11.504], [6.233, 4.941, 10.759], [3.634, 6.554, 7.956], [2.22, 6.694, 5.792], [4.285, 1.29, 12.019], [1.938, 1.7, 6.707], [7.77, 4.581, 5.384], [6.352, 8.117, 5.878], [4.83, 7.526, 5.734], [7.715, 4.958, 10.044], [5.484, 1.851, 11.049], [8.285, 4.406, 14.356], [3.028, 2.708, 6.005], [8.919, 8.733, 8.681], [8.93, 5.536, 9.101], [8.655, 2.882, 6.902], [8.977, 1.892, 9.255], [6.027, 5.727, 12.154], [5.224, 5.053, 14.751], [2.464, 1.835, 10.252], [8.228, 0.859, 10.286], [7.491, 9.409, 8.262], [9.236, 10.458, 5.175], [0.541, 7.594, 7.693], [0.365, 9.822, 11.294], [6.641, 9.567, 5.146], [3.904, 3.24, 8.354], [10.012, 4.357, 8.724], [7.206, 10.166, 9.669], [6.643, 8.289, 7.461], [3.776, 5.953, 9.461], [8.75, 5.916, 14.158], [4.815, 7.443, 13.864], [7.672, 0.173, 7.253], [10.378, 8.441, 11.999], [0.144, 10.117, 7.46], [0.609, 8.67, 5.292], [5.844, 3.1, 6.59], [0.024, 8.908, 8.541], [0.727, 7.261, 6.092], [7.322, 1.73, 5.067], [10.147, 6.846, 11.629], [1.96, 2.485, 12.921], [3.312, 7.066, 10.622], [1.306, 0.767, 5.535], [0.179, 10.134, 5.83], [4.916, 5.917, 13.436], [0.671, 2.4, 7.508], [8.972, 6.288, 12.543], [3.73, 6.478, 6.359], [7.495, 7.1, 5.332], [4.949, 1.272, 9.58], [7.357, 3.101, 5.973], [8.034, 5.486, 17.048], [5.352, 1.862, 20.172], [7.465, 7.109, 23.505], [1.13, 3.317, 19.882], [7.566, 5.131, 20.063], [8.613, 1.86, 23.933], [0.107, 3.373, 18.151], [8.939, 3.611, 22.12], [8.804, 1.284, 16.27], [10.37, 8.909, 20.302], [3.362, 5.356, 23.931], [0.965, 3.607, 21.927], [0.926, 8.859, 23.886], [1.367, 10.425, 19.864], [9.047, 4.89, 18.683], [8.614, 8.858, 23.933], [6.016, 3.791, 19.594], [6.214, 3.612, 21.92], [6.062, 10.444, 19.714], [9.295, 1.796, 18.064], [0.716, 7.069, 19.264], [7.465, 3.61, 23.507], [3.368, 8.863, 23.93], [6.172, 8.861, 23.874], [4.804, 8.862, 22.4], [2.296, 8.748, 19.313], [10.056, 8.86, 22.411], [3.368, 1.86, 23.929], [10.148, 6.38, 14.924], [3.684, 3.61, 22.112], [7.864, 3.177, 18.506], [0.085, 8.293, 17.617], [3.697, 7.603, 16.944], [3.689, 7.11, 22.12], [2.3, 1.731, 19.598], [4.804, 1.862, 22.4], [7.468, 0.108, 23.506], [0.924, 1.861, 23.888], [10.056, 1.861, 22.412], [2.218, 3.608, 23.51], [9.012, 9.222, 18.724], [0.072, 0.226, 18.389], [8.937, 7.113, 22.115], [6.168, 5.361, 23.877], [2.218, 7.11, 23.511], [6.215, 7.108, 21.918], [0.967, 7.113, 21.926], [5.869, 7.152, 18.261], [3.688, 0.112, 22.113], [2.414, 6.032, 19.134], [5.024, 5.521, 20.267], [2.223, 0.109, 23.512], [5.448, 10.347, 17.849], [6.854, 7.022, 19.935], [8.805, 7.084, 19.023], [10.235, 1.984, 20.321], [7.85, 0.481, 18.686], [0.92, 5.364, 23.878], [0.086, 5.879, 17.677], [8.61, 5.362, 23.93], [4.802, 5.359, 22.402], [3.885, 7.384, 18.869], [6.172, 1.863, 23.874], [5.291, 3.987, 17.829], [10.456, 5.225, 20.242], [9.21, 7.074, 16.611], [4.9, 8.787, 20.248], [8.941, 0.11, 22.12], [0.966, 0.109, 21.931], [6.216, 0.109, 21.92], [6.895, 0.292, 16.47], [10.052, 5.363, 22.406], [6.9, 8.811, 12.732], [3.858, 9.198, 9.205], [1.897, 8.873, 15.436], [2.309, 5.2, 16.036], [9.476, 0.221, 11.16], [3.719, 1.816, 17.16], [6.154, 9.601, 15.156], [7.735, 7.001, 14.859], [7.5, 8.967, 20.098], [6.654, 3.967, 16.014], [9.819, 2.272, 13.832], [5.759, 7.681, 15.97], [6.117, 1.936, 15.822], [8.037, 8.774, 16.977]]}, "structure_after_r2SCAN": {"cell_angstrom": [10.5, 10.5, 29.0], "elements": "O O O O Si O Si O O O O O Si O O Si Si Si O Si Si O O O Si O Si O O Si O O O Si O O O O O Si Si O O Si O O O O O Si Si O O O O O O Si Si O Si O O O Si Si O O Si O O Si O O Hf Hf O O O O O O O O O Hf Hf O Hf O Hf Hf Hf Hf O O Hf O Hf O O O O O O O O Hf Hf O Hf Hf Hf O O O Hf O O O O O O Hf O Hf O O O O O O Hf Hf O O O Hf O O O O Hf Hf Rb Rb Rb Rb O Rb O O O Y Rb Y O O", "tags": "10110000110111101011100100001110110111110001000101110100000011100101001011211212112221121211122221221211121222221122222121121111121221211112221211111111111111", "positions_angstrom": [[3.508, 5.476, 12.782], [8.443, 6.073, 7.608], [2.86, 4.803, 10.157], [5.638, 3.459, 10.933], [9.724, 2.888, 8.089], [2.887, 0.908, 7.794], [4.263, 3.494, 6.761], [10.034, 6.24, 5.598], [0.903, 9.331, 9.792], [1.698, 0.056, 11.923], [4.219, 4.968, 6.095], [9.776, 6.649, 9.98], [3.55, 1.824, 9.016], [5.388, 5.62, 9.502], [1.092, 6.041, 11.796], [7.697, 0.242, 5.619], [2.655, 1.51, 11.877], [8.454, 5.959, 5.975], [7.118, 1.449, 11.276], [2.635, 5.774, 11.502], [6.268, 4.937, 10.709], [3.634, 6.554, 7.956], [2.22, 6.694, 5.792], [4.349, 1.237, 11.96], [1.938, 1.7, 6.707], [7.77, 4.581, 5.384], [6.352, 8.117, 5.878], [4.83, 7.526, 5.734], [7.749, 4.948, 10.004], [5.542, 1.862, 11.02], [8.404, 4.244, 14.004], [3.028, 2.708, 6.005], [8.92, 8.735, 8.662], [8.956, 5.55, 9.094], [8.655, 2.882, 6.902], [9.004, 1.88, 9.237], [6.063, 5.768, 12.054], [5.333, 4.773, 14.525], [2.521, 1.797, 10.233], [8.263, 0.85, 10.28], [7.491, 9.409, 8.262], [9.236, 10.458, 5.175], [0.541, 7.594, 7.693], [0.409, 9.819, 11.283], [6.641, 9.567, 5.146], [3.904, 3.24, 8.354], [10.012, 4.357, 8.724], [7.224, 10.157, 9.67], [6.643, 8.289, 7.461], [3.817, 5.938, 9.447], [8.863, 5.759, 13.982], [5.041, 7.369, 13.911], [7.672, 0.173, 7.253], [10.465, 8.417, 11.953], [0.144, 10.117, 7.46], [0.609, 8.67, 5.292], [5.844, 3.1, 6.59], [0.024, 8.908, 8.541], [0.727, 7.261, 6.092], [7.322, 1.73, 5.067], [10.209, 6.832, 11.571], [2.102, 2.528, 12.88], [3.356, 7.027, 10.614], [1.306, 0.767, 5.535], [0.179, 10.134, 5.83], [5.032, 5.864, 13.418], [0.671, 2.4, 7.508], [8.974, 6.287, 12.389], [3.73, 6.478, 6.359], [7.495, 7.1, 5.332], [5.016, 1.308, 9.529], [7.357, 3.101, 5.973], [8.541, 5.142, 16.816], [5.865, 1.603, 19.904], [7.97, 6.868, 23.26], [1.664, 3.097, 19.654], [8.061, 4.922, 19.86], [9.117, 1.619, 23.688], [0.623, 3.152, 17.935], [9.444, 3.37, 21.875], [9.4, 1.066, 16.092], [10.862, 8.671, 20.053], [3.867, 5.115, 23.686], [1.47, 3.366, 21.683], [1.431, 8.618, 23.641], [1.868, 10.19, 19.653], [9.53, 4.638, 18.484], [9.119, 8.617, 23.689], [6.553, 3.539, 19.404], [6.718, 3.371, 21.676], [6.563, 10.193, 19.454], [9.835, 1.573, 17.922], [1.188, 6.823, 19.058], [7.97, 3.369, 23.262], [3.873, 8.622, 23.685], [6.677, 8.62, 23.63], [5.309, 8.621, 22.155], [2.781, 8.491, 19.12], [10.561, 8.619, 22.166], [3.872, 1.619, 23.684], [10.322, 6.171, 14.627], [4.189, 3.369, 21.868], [8.375, 2.904, 18.42], [0.532, 8.039, 17.382], [4.122, 7.429, 16.845], [4.193, 6.869, 21.875], [2.803, 1.491, 19.34], [5.309, 1.621, 22.155], [7.973, -0.133, 23.262], [1.428, 1.62, 23.643], [10.56, 1.62, 22.167], [2.722, 3.367, 23.265], [9.501, 9.0, 18.491], [0.591, -0.031, 18.147], [9.442, 6.872, 21.87], [6.672, 5.12, 23.632], [2.722, 6.869, 23.266], [6.719, 6.867, 21.674], [1.472, 6.872, 21.682], [6.361, 6.919, 18.024], [4.192, -0.129, 21.868], [2.86, 5.743, 18.927], [5.515, 5.325, 20.017], [2.727, -0.132, 23.267], [5.99, 10.021, 17.53], [7.345, 6.801, 19.71], [9.265, 6.851, 18.758], [10.766, 1.728, 20.065], [8.34, 0.265, 18.454], [1.425, 5.123, 23.634], [0.53, 5.652, 17.446], [9.115, 5.121, 23.685], [5.306, 5.118, 22.157], [4.373, 7.072, 18.74], [6.676, 1.622, 23.629], [5.743, 3.778, 17.675], [10.949, 4.986, 20.01], [9.605, 6.829, 16.43], [5.406, 8.535, 19.997], [9.445, -0.131, 21.876], [1.471, -0.132, 21.686], [6.72, -0.132, 21.676], [7.474, 0.216, 16.236], [10.556, 5.122, 22.161], [7.122, 8.569, 12.548], [3.845, 9.346, 9.811], [2.365, 9.166, 15.881], [2.651, 5.118, 15.817], [9.516, 0.201, 11.131], [4.243, 1.688, 16.939], [6.781, 9.605, 14.836], [7.851, 6.736, 14.797], [7.996, 8.746, 19.859], [6.918, 3.952, 15.801], [10.012, 2.209, 13.735], [6.141, 7.833, 15.946], [6.662, 1.862, 15.663], [8.497, 8.575, 16.753]]}, "run_times": ["melt and quench of 2 cells with the learned potential PET-MAD, 64 runs (158 atoms): 3,027 to 5,849 s each on 4 vCPUs (AMD EPYC).", "r²SCAN relaxation, 123 runs (158 atoms): 144 to 1,060 s each on 16 vCPUs (AMD EPYC, Intel Xeon).", "HSE06 single point, 4 runs (158 atoms): 428 to 952 s each on 16 vCPUs (AMD EPYC, Intel Xeon)."]}